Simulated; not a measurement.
{"formula": "Gd2(C2O4)(HPO3)2·4H2O", "space_group": "P-1", "property": "electric field gradients and quadrupole couplings", "method": {"name": "r²SCAN", "program": "dft", "known_error": "In our tests on 74 crystals, none a known magnet or with a U, 83 quadrupole couplings lay typically 10% from the measured ones, but small ones can be far off, and in four salts with nearly degenerate d orbitals Fe's Mössbauer splittings were mostly 1.6 to 3 times too large."}, "notes": ["The gradients are for atoms at rest. Vzz is the tensor's principal value of largest size. A coupling is the size of eQVzz/h, for the isotope's tabulated quadrupole moment Q (Stone, IAEA, INDC(NDS)-0833, 2021). A site's number counts its element's sites in the structure's order.", "Spin–orbit coupling is left out, which can move the gradients at and beside Gd. In our tests it moved some heavy elements' by next to nothing, and Bi's in Bi₂Se₃ by over half.", "The gradient at Gd is less sure than the known error says: in our tests on three metals, Gd's was 0.4 to 1.6 times the measured one.", "The gradients are those of the magnetic state, whose order, uneven filling of the orbitals or slight distortion can give a site a gradient or an asymmetry that the structure's symmetry forbids. Where it makes a site's atoms differ, the largest is given. An NQR line leaves out the hyperfine field of that order, which would split it.", "Our tests had no ²H. Where water or a CH₃, NH₃ or NH₄ group turns, a measured coupling is an average, and can be far smaller.", "The remaining notes are on the crystal's structure and ground state.", "The gap in r²SCAN is typically 20 to 30% too narrow, by our tests.", "r²SCAN can choose the wrong magnetic order, or give one to a crystal that really has none."], "caution": "Some of these results are doubtful; see the notes after them.", "values": {"sites": {"Gd": {"Vzz_1e21_V_per_m2": 5.07, "asymmetry": 0.85, "isotope": "155Gd", "quadrupole_coupling_size_MHz": 156, "highest_NQR_line_MHz": 86.8}, "H1": {"Vzz_1e21_V_per_m2": 3.47, "asymmetry": 0.14, "isotope": "2H", "quadrupole_coupling_size_MHz": 0.24, "highest_NQR_line_MHz": 0.188}, "H2": {"Vzz_1e21_V_per_m2": 3.25, "asymmetry": 0.13, "isotope": "2H", "quadrupole_coupling_size_MHz": 0.224, "highest_NQR_line_MHz": 0.176}, "H3": {"Vzz_1e21_V_per_m2": 1.74, "asymmetry": 0.02, "isotope": "2H", "quadrupole_coupling_size_MHz": 0.12, "highest_NQR_line_MHz": 0.091}, "H4": {"Vzz_1e21_V_per_m2": 3.96, "asymmetry": 0.14, "isotope": "2H", "quadrupole_coupling_size_MHz": 0.274, "highest_NQR_line_MHz": 0.215}, "H5": {"Vzz_1e21_V_per_m2": 3.85, "asymmetry": 0.14, "isotope": "2H", "quadrupole_coupling_size_MHz": 0.266, "highest_NQR_line_MHz": 0.209}, "C": {"Vzz_1e21_V_per_m2": 3.86, "asymmetry": 0.3}, "P": {"Vzz_1e21_V_per_m2": 2.41, "asymmetry": 0.84}, "O1": {"Vzz_1e21_V_per_m2": -11.4, "asymmetry": 0.62, "Vzz_axis": "at 88° to its shortest bond (to C)", "isotope": "17O", "quadrupole_coupling_size_MHz": 7.04, "highest_NQR_line_MHz": 1.99}, "O2": {"Vzz_1e21_V_per_m2": -12.1, "asymmetry": 0.49, "Vzz_axis": "at 86° to its shortest bond (to C)", "isotope": "17O", "quadrupole_coupling_size_MHz": 7.5, "highest_NQR_line_MHz": 2.16}, "O3": {"Vzz_1e21_V_per_m2": 7.8, "asymmetry": 0.2, "Vzz_axis": "towards a neighbouring P", "isotope": "17O", "quadrupole_coupling_size_MHz": 4.83, "highest_NQR_line_MHz": 1.44}, "O4": {"Vzz_1e21_V_per_m2": 7.7, "asymmetry": 0.3, "Vzz_axis": "towards a neighbouring P", "isotope": "17O", "quadrupole_coupling_size_MHz": 4.77, "highest_NQR_line_MHz": 1.41}, "O5": {"Vzz_1e21_V_per_m2": -13.4, "asymmetry": 0.74, "Vzz_axis": "at 89° to the line to its nearest atom, an H", "isotope": "17O", "quadrupole_coupling_size_MHz": 8.27, "highest_NQR_line_MHz": 2.28}, "O6": {"Vzz_1e21_V_per_m2": -15.4, "asymmetry": 0.72, "Vzz_axis": "at 89° to the line to its nearest atom, an H", "isotope": "17O", "quadrupole_coupling_size_MHz": 9.55, "highest_NQR_line_MHz": 2.64}, "O7": {"Vzz_1e21_V_per_m2": 7.7, "asymmetry": 0.24, "Vzz_axis": "towards a neighbouring P", "isotope": "17O", "quadrupole_coupling_size_MHz": 4.77, "highest_NQR_line_MHz": 1.41}}}, "structure": {"cell": {"a": 6.531, "b": 6.924, "c": 7.572, "alpha": 110.36, "beta": 94.65, "gamma": 90.61}, "sites": [["Gd", "2i", 0.1273, 0.223, 0.4349], ["H", "2i", 0.1699, 0.5172, 0.8251], ["H", "2i", 0.281, 0.3264, 0.86], ["H", "2i", 0.3887, 0.7119, 0.2992], ["H", "2i", 0.5519, 0.1563, 0.9348], ["H", "2i", 0.5378, 0.7628, 0.8717], ["C", "2i", 0.0664, 0.9096, 0.0011], ["P", "2i", 0.3306, 0.7474, 0.4808], ["O", "2i", 0.0605, 0.7582, 0.8492], ["O", "2i", 0.1702, 0.9276, 0.1524], ["O", "2i", 0.1805, 0.5709, 0.4701], ["O", "2i", 0.2011, 0.9412, 0.5379], ["O", "2i", 0.2025, 0.3724, 0.7666], ["O", "2i", 0.4308, 0.2163, 0.9951], ["O", "2i", 0.4745, 0.2329, 0.3899]], "relaxed_in": "r²SCAN", "starting_structure": "a measured one from the Crystallography Open Database"}, "ground_state": {"method": "r²SCAN", "program": "dft", "energy_above_hull_meV_per_atom": 110, "magnetic_order": "antiferromagnetic", "kind_of_order_is_decided_in_this_method": false}, "notes_on_the_results": {"notes": ["By Löwdin's projections, O2's p orbital along the axis of Vzz holds 1.80 electrons, and the two across it 1.50 each on average; O5's p orbital along the axis of Vzz holds 1.93 electrons, and the two across it 1.57 each on average; O6's p orbital along the axis of Vzz holds 1.96 electrons, and the two across it 1.56 each on average. These counts move charge from anions to cations, so they compare only between sites with like neighbours, and to about 0.03 electron. In our tests such counts followed large changes of a gradient, but not always those of about 10%.", "Where the asymmetry is near 1, Vzz's sign and axis say little.", "The remaining notes are on the crystal's structure and ground state.", "The magnetic order is undecided, since the lowest states are too close to rank with confidence."]}, "run_times": {"this_property": ["r²SCAN single point with electric field gradients (30 atoms, 120 k-points, spin-polarised): 1.9 min on 16 vCPUs (AMD EPYC).", "r²SCAN single point (30 atoms, 120 k-points, spin-polarised): 2.5 min on 16 vCPUs (AMD EPYC).", "Together these used 71 vCPU-minutes."]}}